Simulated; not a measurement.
{"formula": "GaAl7N8", "space_group": "Cm", "property": "a dopant's or impurity's charge states, levels and formation energy", "of": {"defect": "Zr on Ga's site"}, "series": ["Guests on Ga's site in GaAl7N8 (Cm)", "Zr on Ga's site in different crystals"], "results": {"r²SCAN": {"method": {"name": "r²SCAN supercell at one k-point, searched from several starting structures in PBEsol, corrected for its size, and set against HSE06's band edges, with the energies of the states that are stable or nearly so from a larger supercell of 128 atoms", "program": "VASP 6.6.1 for the supercells and the alignment of the band edges, and our DFT code for the host's permittivities, gap in HSE06 and competing phases, with our own scripts for the search, the relaxations and the size correction", "known_error": "As it's run here, against 33 measured levels of 4d and 5d metals on a site (21 in Si or Ge), this method was 0.18 eV off on average, or 14% of the gap (35% at worst), and mostly too high, where guessing mid-gap is 26% off. Any that it didn't find in the gap (5) count as at its edge. That passed our mark. As it's run here, 16 levels of single donors were 0.12 eV from measured ones on average, or 39% of their mean depth. It gave no value for 4 more, which may be the harder ones. The tests of the method as it's run here weren't blind: the calculation, and our rules for which values count, were refined after results on those cases had been seen, though nothing was fitted to them. With earlier builds and no larger supercell, a blind test missed our pass mark on 20 donors, whose depths were 0.15 eV from measured ones on average (75% of the mean depth). Formation energies were checked only for 8 interstitial 3d metals in Si, and were 0.43 eV (16%) from measured ones on average, and mostly too low.", "formation_energies": "They are VASP's, all raised by 0.02 eV, which is our DFT code's difference from it on single points at a charge of +1, each with its own elements. That is because VASP's PAW files here are lighter."}, "values": {"host_band_gap_in_HSE06_eV": 5.23, "stable_charges": [1, 0], "further_charges_may_be_stable": true, "transition_levels": [{"charges": "+1/0", "above_valence_band_eV": null, "below_conduction_band_eV": null}], "formation_energy_with_fermi_level_at_valence_band_top_eV": {"+1": -1.12, "0": null, "-1": 8.79}, "formation_energy_with_fermi_level_in_mid_gap_eV": 1.49, "growth_for_these_energies": {"favours_the_defect": "most", "chemical_potentials_from_elements_at_0_K_eV": {"Zr": -2.88, "Ga": -0.27}, "in_equilibrium_with": ["solid GaN from the Materials Project", "solid ZrN from our own calculations"]}, "unpaired_electrons": {"+1": 0, "0": 1}}, "bader_charges": {"method": "Bader's partition of r²SCAN's density in our DFT code, on VASP's structures and spins, in units of e. They are usually much smaller than formal charges.", "by_the_cell's_charge": {"+1": {"guest": 2.31, "atom_that_it_replaces": 1.65, "nearest_neighbours": [{"element": "N", "count": 4, "mean_charge": -2.26, "in_the_perfect_crystal": -2.29}]}}}, "second_code": {"method": "Our DFT code repeated the stable states in r²SCAN as single points on VASP's structures and spins, with its own PAW files and its own energies of the elements. It then searched each for a lower electronic state, with the spin free and the atoms held. The structures, the band edges, any change in a larger supercell and any hydrogen-like estimate are taken from the first calculation, so those aren't checked. For a localised carrier only the closed shell at its structure was repeated, since its energy is taken from that.", "formation_energy_from_the_elements_in_mid_gap": {"VASP_eV": -1.14, "dft_eV": -1.12, "difference_as_percent": 2.0}, "search_by_charge": {"+1": "It found no state more than 0.05 eV lower."}}}, "HSE06": {"method": {"name": "HSE06 supercell at one k-point, with the atoms relaxed from where r²SCAN left them after a search in PBEsol, and corrected for its size, with r²SCAN's changes of energy in a larger supercell of 128 atoms", "program": "Our DFT code, after the semilocal runs in VASP 6.6.1, with our own scripts for the search, the relaxations and the size correction", "known_error": "As it's run here, against 33 measured levels of 4d and 5d metals on a site (21 in Si or Ge), this method was 0.12 eV off on average, or 10% of the gap (32% at worst), and mostly too high, where guessing mid-gap is 26% off. Any that it didn't find in the gap (6) count as at its edge. That passed our mark. As it's run here, 19 levels of single donors were 0.10 eV from measured ones on average, or 32% of their mean depth. It gave no value for 1 more, which may be the harder ones. The tests of the method as it's run here weren't blind: the calculation, and our rules for which values count, were refined after results on those cases had been seen, though nothing was fitted to them. With an earlier build of VASP, no larger supercell and the atoms held, a blind test missed our pass mark on 20 donors, whose depths were 0.13 eV from measured ones on average (59% of the mean depth)."}, "values": {"host_band_gap_eV": 5.23, "stable_charges": [1, 0, -1], "further_charges_may_be_stable": true, "transition_levels": [{"charges": "+1/0", "above_valence_band_eV": 4.55, "below_conduction_band_eV": 0.68}, {"charges": "0/-1", "above_valence_band_eV": 5.19, "below_conduction_band_eV": 0.04}], "capture_of_a_carrier": {"charge_before": 0, "captures": "hole", "zero_phonon_line_eV": 4.55, "relaxation_energy_eV": 0.81, "mean_phonon_energy_meV": 79, "huang_rhys_factor": 10.2, "classical_barrier_to_nonradiative_capture_eV": 4.33, "emission_peak_if_radiative_eV": 3.74, "emission_width_at_300_K_eV": 0.62}}}, "DD-RSH-CAM": {"method": {"name": "DD-RSH-CAM supercell at one k-point, with the atoms relaxed from where r²SCAN left them after a search in PBEsol, and corrected for its size, with r²SCAN's changes of energy in a larger supercell of 128 atoms", "program": "Our DFT code, after the semilocal runs in VASP 6.6.1, with our own scripts for the search, the relaxations and the size correction", "known_error": "As it's run here, against 31 measured levels of 4d and 5d metals on a site (21 in Si or Ge), this method was 0.17 eV off on average, or 13% of the gap (32% at worst), and mostly too high, where guessing mid-gap is 25% off. Any that it didn't find in the gap (6) count as at its edge. That passed our mark. It gave no value for 2 more. As it's run here, 20 levels of single donors were 0.15 eV from measured ones on average, or 50% of their mean depth, and mostly too deep. The tests of the method as it's run here weren't blind: the calculation, and our rules for which values count, were refined after results on those cases had been seen, though nothing was fitted to them. With an earlier build of VASP, no larger supercell and the atoms held, a blind test missed our pass mark on 17 donors, whose depths were 0.19 eV from measured ones on average (79% of the mean depth)."}, "values": {"host_band_gap_eV": 5.99, "stable_charges": [1, 0, -1], "further_charges_may_be_stable": true, "transition_levels": [{"charges": "+1/0", "above_valence_band_eV": 5.14, "below_conduction_band_eV": 0.85}, {"charges": "0/-1", "above_valence_band_eV": 5.81, "below_conduction_band_eV": 0.18}], "capture_of_a_carrier": {"charge_before": 0, "captures": "hole", "zero_phonon_line_eV": 5.14, "relaxation_energy_eV": 0.81, "mean_phonon_energy_meV": 80, "huang_rhys_factor": 10.2, "classical_barrier_to_nonradiative_capture_eV": 5.74, "emission_peak_if_radiative_eV": 4.32, "emission_width_at_300_K_eV": 0.63}}}}, "agreement": "The functionals r²SCAN, HSE06 and DD-RSH-CAM agree that this defect can turn positive (a donor level), but not on whether it can also turn negative (an acceptor level): in r²SCAN it is stable at a charge of +1 and 0; in HSE06 and DD-RSH-CAM at +1, 0 and −1. A level counts here however deep it is, and needn't dope the crystal. Further charges may be stable in each. Of the levels that can be compared, (0/−1) differs most: HSE06 and DD-RSH-CAM put it 99% and 97% of the way up their gaps, and differ by 2% of the gap. Levels that aren't settled in r²SCAN are left out of this comparison, and may differ more. These results aren't independent: the hybrids start from r²SCAN's structures and spins, or from each other's, and try no other charge, and r²SCAN takes HSE06's band edges.", "formation_energy_from_the_elements_in_mid_gap": {"about": "The guest comes from its element at 0 K, and any atom that it replaces returns to its own, so no compound limits their chemical potentials. The Fermi level is in the middle of HSE06's gap, and each method has its own lowest charge there. The elements have r²SCAN's structures and magnetic orders in each method, but for weak moments and moves worth under 0.05 eV, and any change that r²SCAN found in a larger supercell is added in each. Unless it's noted otherwise, the r²SCAN and rev-vdW-DF2 values are VASP's, shifted by our DFT code's difference from it on single points in r²SCAN. The HSE06 value comes from the same code and supercells as its levels, with no dispersion forces. The rev-vdW-DF2 value comes from single points in VASP on r²SCAN's structures and spins, at each charge within 0.5 eV of the lowest in r²SCAN. HSE06's and rev-vdW-DF2's formation energies haven't been checked against measurements. HSE06's value rests on elemental Zr, and a hybrid is poorly suited to a metal with partly filled d bands.", "r²SCAN": {"program": "VASP, shifted towards our DFT code", "charge": 1, "energy_eV": -1.12}, "HSE06": {"program": "our DFT code", "charge": 1, "energy_eV": -1.07, "by_charge_with_fermi_level_at_valence_band_top_eV": {"+1": -3.68, "0": 0.87, "−1": 6.05}}, "rev-vdW-DF2": {"program": "VASP, shifted towards our DFT code", "charge": 1, "energy_eV": -0.93}, "agreement": {"on_the_sign": "they agree", "spread_eV": 0.19, "spread_as_percent_of_the_mean_size": 18}}, "explaining_quantities": {"about": "These are for the first supercell, and the charges that came out stable, except those whose energy is only an estimate. Each functional relaxes from the last one's structure, and stops once it's predicted to gain under 8 meV more (16 in r²SCAN, after its first step), so distances may be a few hundredths of an Å off its own minimum, or still the last one's. One k-point can split bonds that should be equal, by as much as 6% for a soft centre in a narrow gap, and so a splitting of that size doesn't show a real distortion. A guest's move off its site may be false too. Orbitals are Kohn–Sham ones at the supercell's one k-point, which misses the band edges, and count from that functional's own valence-band top with no correction for the cell's charge, so they aren't transition levels. The nearest atoms needn't all be bonded.", "host_band_edges_on_r²SCAN's_structure_with_the_mean_potentials_aligned": {"r²SCAN": {"valence_band_top_eV": 0.0, "conduction_band_bottom_eV": 4.48}, "HSE06": {"valence_band_top_eV": -0.63, "conduction_band_bottom_eV": 4.59}}, "host_static_permittivity_in_r²SCAN_principal_values": [8.0, 8.0, 9.3], "r²SCAN": {"moments_and_shares": "within VASP's atomic spheres", "nearest_atoms_of_the_replaced_atom_Å": {"N": [1.94, 1.94, 1.94, 1.95]}, "by_charge": {"+1": {"nearest_atoms_Å": {"N": [2.05, 2.05, 2.05, 2.08]}, "guest_off_its_site_Å": 0.07, "largest_move_of_a_host_atom_Å": 0.14, "the_cell's_moment_μB": 0, "highest_filled_orbital": {"eV": -0.25, "percent_on_the_guest": 1}, "lowest_empty_orbital": {"eV": 4.42, "percent_on_the_guest": 79}}, "0": {"is_settled": false, "nearest_atoms_Å": {"N": [2.06, 2.07, 2.13, 2.21]}, "guest_off_its_site_Å": 0.21, "largest_move_of_a_host_atom_Å": 0.21, "percent_of_the_trapped_carrier_on_the_guest": 80}}}, "HSE06": {"moments_and_shares": "Hirshfeld's and Voronoi's, in our DFT code", "nearest_atoms_of_the_replaced_atom_Å": {"N": [1.93, 1.93, 1.94, 1.95]}, "by_charge": {"+1": {"nearest_atoms_Å": {"N": [2.03, 2.03, 2.03, 2.06]}, "guest_off_its_site_Å": 0.07, "largest_move_of_a_host_atom_Å": 0.12, "the_cell's_moment_μB": 0, "highest_filled_orbital": {"eV": -0.27, "percent_on_the_guest": 0}, "lowest_empty_orbital": {"eV": 5.41, "percent_on_the_guest": 46}}, "0": {"nearest_atoms_Å": {"N": [2.04, 2.06, 2.13, 2.22]}, "guest_off_its_site_Å": 0.23, "largest_move_of_a_host_atom_Å": 0.22, "the_cell's_moment_μB": 1, "moment_on_the_guest_μB": 0.59, "highest_filled_orbital": {"eV": 4.08, "percent_on_the_guest": 52}, "lowest_empty_orbital": {"eV": 5.6, "percent_on_the_guest": 43}}, "-1": {"nearest_atoms_Å": {"N": [2.13, 2.13, 2.13, 2.34]}, "guest_off_its_site_Å": 0.37, "largest_move_of_a_host_atom_Å": 0.28, "the_cell's_moment_μB": 2, "moment_on_the_guest_μB": 1.05, "highest_filled_orbital": {"eV": 4.34, "percent_on_the_guest": 47}, "lowest_empty_orbital": {"eV": 6.07, "percent_on_the_guest": 16}}}}, "DD-RSH-CAM": {"moments_and_shares": "Hirshfeld's and Voronoi's, in our DFT code", "nearest_atoms_of_the_replaced_atom_Å": {"N": [1.93, 1.93, 1.94, 1.95]}, "by_charge": {"+1": {"nearest_atoms_Å": {"N": [2.02, 2.03, 2.03, 2.06]}, "guest_off_its_site_Å": 0.07, "largest_move_of_a_host_atom_Å": 0.11, "the_cell's_moment_μB": 0, "highest_filled_orbital": {"eV": -0.28, "percent_on_the_guest": 0}, "lowest_empty_orbital": {"eV": 6.43, "percent_on_the_guest": 44}}, "0": {"nearest_atoms_Å": {"N": [2.04, 2.06, 2.13, 2.23]}, "guest_off_its_site_Å": 0.23, "largest_move_of_a_host_atom_Å": 0.21, "the_cell's_moment_μB": 1, "moment_on_the_guest_μB": 0.6, "highest_filled_orbital": {"eV": 4.24, "percent_on_the_guest": 54}, "lowest_empty_orbital": {"eV": 6.64, "percent_on_the_guest": 41}}, "-1": {"nearest_atoms_Å": {"N": [2.13, 2.13, 2.13, 2.35]}, "guest_off_its_site_Å": 0.36, "largest_move_of_a_host_atom_Å": 0.28, "the_cell's_moment_μB": 2, "moment_on_the_guest_μB": 1.08, "highest_filled_orbital": {"eV": 4.56, "percent_on_the_guest": 48}, "lowest_empty_orbital": {"eV": 6.96, "percent_on_the_guest": 7}}}}}, "structure": {"host": {"relaxed_in": "r²SCAN", "relaxed_by": "our DFT code", "cell": {"a": 10.019, "b": 6.231, "c": 7.364, "beta": 132.87}, "sites": [["Ga", "2a", 0, 0, 0], ["Al", "2a", 0.0854, 0, 0.6667], ["Al", "2a", 0.5012, 0, 0.0005], ["Al", "2a", 0.5827, 0, 0.666], ["Al", "4b", 0.2511, 0.2502, 0.5008], ["Al", "4b", 0.3348, 0.2494, 0.1681], ["N", "2a", 0.3109, 0, 0.0007], ["N", "2a", 0.3929, 0, 0.6667], ["N", "2a", 0.8052, 0, 1], ["N", "2a", 0.8928, 0, 0.6602], ["N", "4b", 0.0613, 0.2506, 0.5008], ["N", "4b", 0.1471, 0.2548, 0.1709]], "starting_structure": "an ordered model of a disordered alloy, made by putting other elements into a structure from the Materials Project or the Crystallography Open Database and relaxing it with the learned potential PET-OMat"}, "defect_in_r²SCAN": {"supercell_vectors_Å": [[-5.009, -6.231, -5.396], [5.009, -6.231, 5.396], [-5.01, -6.231, 5.398]], "the_16_nearest_atoms_from_the_guest_by_charge_Å": {"+1": [["N", 0.59, -1.69, 0.99], ["N", 0.58, 1.7, 0.99], ["N", 0.6, 0.0, -1.96], ["N", -2.08, 0.0, 0.01], ["N", 2.97, 0.0, 0.01], ["Al", 2.49, -1.6, 0.94], ["Al", 2.49, 1.6, 0.94], ["Al", 2.5, 0.0, -1.85], ["Al", -0.06, -3.17, 0.01], ["Al", -0.06, -1.58, -2.75], ["Al", -0.06, 1.59, -2.75], ["Al", -0.06, 3.18, 0.01], ["Al", -0.07, -1.59, 2.76], ["Al", -2.6, -1.58, 0.93], ["Al", -0.07, 1.6, 2.76], ["Al", -2.62, 0.0, -1.83]], "0, not settled": [["N", 0.47, 1.69, 1.08], ["N", 0.49, -0.09, -2.01], ["N", 0.47, -1.8, 1.04], ["N", -2.21, -0.04, 0.02], ["N", 2.83, -0.06, 0.04], ["Al", 2.35, 1.55, 0.97], ["Al", 2.36, -0.06, -1.84], ["Al", 2.33, -1.67, 0.97], ["Al", -0.2, 3.1, 0.05], ["Al", -0.2, 1.5, -2.72], ["Al", -0.2, 1.54, 2.8], ["Al", -0.2, -1.65, -2.73], ["Al", -0.19, -3.21, 0.05], ["Al", -0.2, -1.66, 2.76], ["Al", -2.72, 1.5, 0.93], ["Al", -2.73, -0.05, -1.77]]}}}, "notes": {"on all the methods": ["Charges from +1 to −3 were calculated, in a supercell of 64 atoms whose images lie 9.6 Å apart. There, at one mean-value k-point, away from Γ, VASP relaxed 33 defect structures with PBEsol, and then, with r²SCAN, the best at each charge that the defect held. A relaxation stops, often at its first step in the second functional, once it is predicted to gain under 4 meV more in the first or 8 meV in the second (16 after its first step), and that gain is counted. One that runs out of steps may have up to 50 meV left. The size correction (after Kumagai and Oba) uses a static permittivity of 8.0 to 9.3 by axis. Of the structures in PBEsol, 4 began from random distortions, at a charge of +1. Where PBEsol left other forms near the best there, the lowest few were relaxed in r²SCAN too. That stage found no clearly lower state that is counted.", "Only the nearest neighbours are listed, so longer bonds may be left out.", "Every value leaves out spin–orbit coupling, which in r²SCAN hardly changes the host's gap.", "The host was relaxed with its symmetry kept. On a coarser k-mesh that both codes took, VASP's gap with the supercell's PAW files differs from our DFT code's in HSE06 by −0.008 eV (−0.2%), and in DD-RSH-CAM by −0.045 eV (−0.7%). The conduction-band bottom is set by our DFT code's gap, so depths below it from VASP's cells would change by as much against VASP's own.", "DD-RSH-CAM's share of exact exchange comes from the electronic permittivity in r²SCAN, and wasn't made self-consistent. Fitted to the screening in the random-phase approximation on r²SCAN's bands, its inverse range is 1.44 Å⁻¹.", "The search can still miss a lower structure. In 91 settled defects of a random sample, twelve further random starting structures at each charge that they held lowered the least energy at some Fermi level by over 0.1 eV in 11, in r²SCAN's first supercell. The median of those falls was 0.4 eV (17% of the gap), and the largest 1.9 eV. Counting unstable charges too, 27 of 424 states fell by over 0.1 eV. This record's values include no such further random structures.", "To scale any error here, 0.1 eV is 1.9% of this crystal's gap in HSE06. The tests and other runs of ours that the methods' notes cite mostly used earlier builds of the programs."], "on r²SCAN": ["Aligned by the mean electrostatic potential, HSE06's valence-band top lies 0.63 eV below r²SCAN's, and its conduction-band bottom 0.11 eV above r²SCAN's, whose gap is 4.48 eV with the supercell's settings. Unless it is said below, a deep level stays put while those edges move, so its depth changes by that edge's shift.", "With r²SCAN, VASP also relaxed the states that are stable or nearly so in a larger supercell, of 128 atoms whose images lie 11.8 Å apart, and corrected them likewise. That changed their energies by +0.03 eV at +1 and +0.04 eV at 0 with the electron trapped. The results include those changes, while the structures and the relaxation that follows a capture are the first cell's. Any other charge takes the change of the nearest one that was repeated without a trapped carrier. Counting from the valence-band top, the first cell alone gave (+1/0) at 4.08 eV. Not all of that is settled.", "It isn't known whether the defect can turn negative.", "At a charge of +1, it has 4 N at 2.05 to 2.08 Å, where Ga had 4 N at 1.94 Å. At a charge of 0 the defect has the localised electron. 80% of its orbital is on one Zr. The Zr's 5 bonds to N, of 2.05 to 2.97 Å, change by between −0.14 and +0.13 Å.", "These energies put the crystal 2 meV per atom above its competing phases of other formulas, which is within the functional's error, so it is taken as level with them, which narrows the chemical potentials' range or fixes them.", "The following capture's numbers are only for information, and aren't settled, since the energy of one of its two charges isn't. At a charge of 0 the defect can capture a hole from the valence-band top, which frees 4.10 eV. The atoms then move, by 1.6 amu^½ Å in mass-weighted distance, and give 0.73 eV to phonons, so the emission peaks at 3.36 eV. Of that relaxation, 0.24 eV is the correction for the cell's size, mostly for the ions' polarisation beyond it. The motion and its forces are only those within the cell. By the forces that set off that motion, the phonons' mean energy is 81 meV, and so the Huang–Rhys factor is 9.0. That makes the band 0.58 eV wide at half its height in the cold, and 0.60 eV at 300 K. The two states' parabolas cross 3.9 eV up, which is the classical barrier to capture without light. Any error in HSE06's gap passes into these energies.", "Where Zr has a partly filled d or f shell, its levels are less sure, since r²SCAN misplaces such a shell.", "At a charge of 0 the electron settles deeply on Zr, whose empty levels r²SCAN may put far too low, so that charge's energy and levels aren't settled.", "These numbers aren't settled, and are only for information. With the Fermi level at the valence-band top, the formation energy came out at 2.97 eV at a charge of 0. A localised carrier's energy is from an orbital of the distorted cell without it, and moves with its band edge from r²SCAN to HSE06. Counted from the valence-band top, the runs put the level (+1/0) at 4.10 eV.", "With the Fermi level at the valence-band top, the formation energy is 14.79 eV at a charge of −2 and 20.74 eV at −3. By these runs those charges are never stable, and in a larger cell the defect may not keep them.", "N₂ is taken as no richer than at 1000 K and 1 bar, and all else is at 0 K. With the Fermi level less than 1.12 eV above the valence-band top its energy is below zero, so it would form until it had pushed the Fermi level back.", "HSE06 often makes so wide a gap too narrow, by a few tenths of an eV or, in the widest, by over 2 eV, so levels may lie further from one edge or both than is given, and one just inside the true gap may be missed. The edges' error also passes into the formation energies of charged states, and of those with a shallow or localised carrier.", "The chemical potentials rest on energies at 0 K in r²SCAN, by our DFT code, of the elements, the host and any competing phases, each relaxed within its symmetry and searched for lower magnetic states in small cells. Those phases were picked from lists of known and predicted crystals by earlier calculations and learned potentials' estimates, so one may have been missed. Unmeasured cells that seem to be only the host with a little of the guest weren't counted.", "The formation energy depends only on the difference between the two chemical potentials, and other pairs may give the same."], "on HSE06": ["Our DFT code then relaxed the perfect cell and six of the defect's structures in HSE06, on the same lattice. The perfect cell's atoms moved by up to 0.01 Å, which gained 0.01 eV, and the defect's structures were given the same moves beforehand. The valence-band top and the gap of 5.23 eV are HSE06's by our DFT code for the crystal's own cell, whose atoms were relaxed likewise, but on a k-mesh and with its symmetry kept. That hardly changed the gap.", "At each structure's end our DFT code searched for a lower electronic state, with the net spin free. The atoms were held in that search, so it can miss a state that is lower only once they have moved. For the states that count it found none more than 0.03 eV lower.", "With r²SCAN, VASP also relaxed the states that are stable or nearly so in a larger supercell, of 128 atoms whose images lie 11.8 Å apart, and corrected them likewise. That changed their energies by +0.03 eV at +1 and +0.04 eV at 0. HSE06 wasn't run in that cell, and its energies at those charges are given the same changes. Any other charge takes the change of the nearest one that was repeated without a trapped carrier. Where its own electron is spread and not trapped, that state takes the change of the one without it.", "As the Fermi level rises through the gap, the defect's charge goes from +1 to 0, then −1. (+1/0) lies 4.55 eV above the valence-band top and 0.68 eV below the conduction-band bottom. (0/−1) lies 5.19 eV above the valence-band top and 0.04 eV below the conduction-band bottom.", "Counting from the valence-band top, the study from r²SCAN's energies, in the same gap, has (+1/0) at 4.10 eV. That study's energy at a charge of 0 isn't plain r²SCAN's, whose self-interaction tends to spread a carrier. The trapped electron's energy is taken from its orbital, as calculated in the same structure without that carrier. Not all of that study's levels are settled.", "At a charge of +1, it has 4 N at 2.03 to 2.06 Å, where Ga had 4 N at 1.93 Å. At a charge of 0, with one unpaired electron and 59% of the atoms' spin on one Zr, it has 4 N at 2.04 to 2.22 Å, where Ga had 4 N at 1.93 Å. At a charge of −1, with two unpaired electrons and 52% of the atoms' spin on one Zr, it has 4 N at 2.13 to 2.34 Å, where Ga had 4 N at 1.93 Å, and lies 0.4 Å off the site.", "The defect's own relaxation in HSE06 gained 0.02 eV at +1, 0.01 eV at 0, 0.01 eV at −1, 0.01 eV at −2 and 0.01 eV at −3. With self-interaction taken out, the study in r²SCAN traps an electron 1.13 eV from the conduction-band bottom, at a charge of 0. Methods can differ by half an eV or more on such a carrier, even on one structure.", "At a charge of 0 the defect can capture a hole from the valence-band top, which frees 4.55 eV. The atoms then move, by 1.8 amu^½ Å in mass-weighted distance, and give 0.81 eV to phonons, so the emission peaks at 3.74 eV. Of that relaxation, 0.24 eV is the correction for the cell's size, mostly for the ions' polarisation beyond it. The motion and its forces are only those within the cell. By the forces that set off that motion, the phonons' mean energy is 79 meV, and so the Huang–Rhys factor is 10. That makes the band 0.60 eV wide at half its height in the cold, and 0.62 eV at 300 K. The two states' parabolas cross 4.3 eV up, which is the classical barrier to capture without light. Any error in HSE06's gap passes into these energies. Stiff modes rule the phonons' mean energy, so the Huang–Rhys factor is a lower bound. This isn't the light of a transition within Zr's own d or f shells, which wasn't calculated. This hybrid's light, as it's calculated here, wasn't checked against measurement.", "Where Zr has a partly filled d or f shell, its levels are less sure, since its starting structures and spins come from semilocal functionals, and a hybrid too can misplace such a shell.", "No starting structure put a second electron into the first one's distortion, so a state with two may lie lower than any here, which would deepen its level or add one.", "The level (0/−1) lies so near the conduction-band bottom that the charge −1 may not be stable. HSE06 often makes so wide a gap too narrow, by a few tenths of an eV or, in the widest, by over 2 eV, so levels may lie further from one edge or both than is given, and one just inside the true gap may be missed."], "on DD-RSH-CAM": ["Our DFT code then relaxed the perfect cell and eight of the defect's structures in DD-RSH-CAM, on the same lattice. The perfect cell's atoms moved by up to 0.01 Å, which gained 0.00 eV, and the defect's structures were given the same moves beforehand. The valence-band top and the gap of 5.99 eV are DD-RSH-CAM's by our DFT code for the crystal's own cell, whose atoms were relaxed likewise, but on a k-mesh and with its symmetry kept. That hardly changed the gap. DD-RSH-CAM's share of exact exchange falls from 100% at short range to 23% at long range, which is the inverse of the crystal's electronic permittivity, and is half way between at 0.3 Å.", "At each structure's end our DFT code searched for a lower electronic state, with the net spin free. The atoms were held in that search, so it can miss a state that is lower only once they have moved. For the states that count it found none more than 0.03 eV lower.", "With r²SCAN, VASP also relaxed the states that are stable or nearly so in a larger supercell, of 128 atoms whose images lie 11.8 Å apart, and corrected them likewise. That changed their energies by +0.03 eV at +1 and +0.04 eV at 0. DD-RSH-CAM wasn't run in that cell, and its energies at those charges are given the same changes. Any other charge takes the change of the nearest one that was repeated without a trapped carrier. Where its own electron is spread and not trapped, that state takes the change of the one without it.", "As the Fermi level rises through the gap, the defect's charge goes from +1 to 0, then −1. (+1/0) lies 5.14 eV above the valence-band top and 0.85 eV below the conduction-band bottom. (0/−1) lies 5.81 eV above the valence-band top and 0.18 eV below the conduction-band bottom.", "Counting from the valence-band top, the study from r²SCAN's energies, in HSE06's gap of 5.2 eV, has (+1/0) at 4.10 eV. That puts (+1/0) 1.13 eV below HSE06's conduction-band bottom. That study's energy at a charge of 0 isn't plain r²SCAN's, whose self-interaction tends to spread a carrier. The trapped electron's energy is taken from its orbital, as calculated in the same structure without that carrier. Not all of that study's levels are settled.", "At a charge of +1, it has 4 N at 2.02 to 2.06 Å, where Ga had 4 N at 1.94 Å. At a charge of 0, with one unpaired electron and 60% of the atoms' spin on one Zr, it has 4 N at 2.04 to 2.23 Å, where Ga had 4 N at 1.94 Å. At a charge of −1, with two unpaired electrons and 54% of the atoms' spin on one Zr, it has 4 N at 2.13 to 2.35 Å, where Ga had 4 N at 1.94 Å, and lies 0.4 Å off the site.", "The defect's own relaxation in DD-RSH-CAM gained 0.03 eV at +1, 0.01 eV at 0, 0.02 eV at −1, 0.01 eV at −2 and 0.02 eV at −3. With self-interaction taken out, the study in r²SCAN traps an electron 1.13 eV from the conduction-band bottom, at a charge of 0. Methods can differ by half an eV or more on such a carrier, even on one structure.", "At a charge of 0 the defect can capture a hole from the valence-band top, which frees 5.14 eV. The atoms then move, by 1.8 amu^½ Å in mass-weighted distance, and give 0.81 eV to phonons, so the emission peaks at 4.32 eV. Of that relaxation, 0.24 eV is the correction for the cell's size, mostly for the ions' polarisation beyond it. The motion and its forces are only those within the cell. By the forces that set off that motion, the phonons' mean energy is 80 meV, and so the Huang–Rhys factor is 10. That makes the band 0.60 eV wide at half its height in the cold, and 0.63 eV at 300 K. The two states' parabolas cross 5.7 eV up, which is the classical barrier to capture without light. Any error in DD-RSH-CAM's gap passes into these energies. Stiff modes rule the phonons' mean energy, so the Huang–Rhys factor is a lower bound. This isn't the light of a transition within Zr's own d or f shells, which wasn't calculated. This hybrid's light, as it's calculated here, wasn't checked against measurement.", "Where Zr has a partly filled d or f shell, its levels are less sure, since its starting structures and spins come from semilocal functionals, and a hybrid too can misplace such a shell.", "No starting structure put a second electron into the first one's distortion, so a state with two may lie lower than any here, which would deepen its level or add one."]}, "run_times": ["HSE06 single point, with a search for lower states, in our DFT code, 2 runs (64 atoms): 43 to 99 s each on 8 vCPUs (AMD EPYC).", "HSE06 relaxation, with a search for lower states, in our DFT code, 7 runs (64 atoms): 53 to 934 s each on 8 vCPUs (AMD EPYC, Intel Xeon).", "HSE06 band edges of the host in our DFT code (16 atoms): 16 s on 16 vCPUs (AMD EPYC).", "HSE06 relaxation of the host's own cell in our DFT code (16 atoms): 155 s on 8 vCPUs (Intel Xeon).", "HSE06 band edges of the host in our DFT code (16 atoms): 84 s on 8 vCPUs (Intel Xeon).", "DD-RSH-CAM single point, with a search for lower states, in our DFT code, 2 runs (64 atoms): 75 to 124 s each on 8 vCPUs (AMD EPYC).", "DD-RSH-CAM relaxation, with a search for lower states, in our DFT code, 9 runs (64 atoms): 70 to 1,745 s each on 8 vCPUs (AMD EPYC, Intel Xeon).", "DD-RSH-CAM band edges of the host in our DFT code (16 atoms): 28 s on 16 vCPUs (AMD EPYC).", "DD-RSH-CAM relaxation of the host's own cell in our DFT code (16 atoms): 94 s on 8 vCPUs (AMD EPYC).", "DD-RSH-CAM band edges of the host in our DFT code (16 atoms): 79 s on 8 vCPUs (AMD EPYC).", "HSE06 single point of a reference in our DFT code, 2 runs (2 to 4 atoms): 38 to 71 s each on 8 vCPUs (AMD EPYC, Intel Xeon).", "r²SCAN single point, with a search for lower states, in our DFT code, 3 runs (64 atoms): 20 to 69 s each on 8 vCPUs (AMD EPYC, Intel Xeon).", "r²SCAN single point of a reference in our DFT code, 2 runs (2 to 4 atoms): 4 to 12 s each on 8 vCPUs (AMD EPYC, Intel Xeon)."]}